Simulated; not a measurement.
{"series": "Guests put into the same voids of amorphous Ni₅₀Ta₅₀, in which only the guest changes", "guest": "Ag", "host": "amorphous Ni₅₀Ta₅₀", "what": "One extra Ag atom, put in turn into each cell's roomiest void and the roomiest that lies 4.5 Å or more from that, and the lowest way that was found out of the place in which it comes to rest. That can be the site of a host atom, which it has pushed away. These are single hops, often uphill or with neighbours moving too, and not a path across the film.", "method": "Plane-wave PAW DFT in our DFT code, in neutral cells at the host's own lattice, with a Gaussian smearing of 0.1 eV and no vibrational terms. r²SCAN relaxed the atoms to about 0.025 eV/Å, and ran climbing-image elastic bands to 0.06, at the one k-point (¼, ¼, ¼) and without the program's default test that a top has only one unstable direction. Its energies are single points with a search for lower electronic states, on a shifted 2×2×2 mesh, with a smooth cutoff centred on 510 eV, and are extrapolated to no smearing. PBEsol and RPBE have the same structures, scaled to the host's volume in that functional, with no relaxation or search of their own, so a very low barrier can come out negative. They start from r²SCAN's state, or for a foreign guest from V to Ni afresh, with a moment on it.", "search": "The learned potential PET-MAD-S 1.6 let the guest fall, up to six times, to any lower state that it found within 2 Å or behind a barrier under 0.3 eV. It then pulled it in up to 16 directions until it rested in a well 2 Å or more away, and relaxed up to six of those paths. r²SCAN ran up to four of the lowest. From r²SCAN's start, another learned potential then made bands to up to 32 points around the guest, and r²SCAN ran up to three of the lowest. Where r²SCAN met a lower start, both searches proposed again from there, for up to six rounds in all. r²SCAN's lowest band from the last start that moves the guest 1.8 Å or more is given, with any that ends in a well preferred. In 2 of the voids a like guest's result pointed to a much lower path or site, so its path, or its whole structure with this guest in its place, was tried too, with more rounds from any lower start. ", "definitions": "The solution energy is the cell's with the guest, less the host's and that of an atom of the guest's element. Where the host relaxed to a lower state once the guest was taken out, that state is the reference (host_settled_by_eV). The barrier is the path's top over its start, and the top over the element is the sum of those two. Any settling of the glass along the path counts in its top and end. An element's reference is its crystal, relaxed in each functional: face-centred cubic Ag. A rate is (kT/h) exp(−barrier/kT), with that prefactor assumed, for a guest that is already at the start. It ignores the hop back, and so is no rate of diffusion. Neighbours lie within 0.45 Å of the sum of the two covalent radii. Charges and volumes are Bader's, and are null where the program warned of unstable basins at or beside the guest, and for Be, whose charges proved erratic. Moments are Hirshfeld's, and in a host that is otherwise no magnet a small one on the cell alone may be an artefact. atoms_near lists those within 3.6 Å of the guest, by their x, y and z from it in Å. band is at the one k-point, and gives each image's distance of the guest from its start in Å, and its energy in eV. Of the other bands, an unfinished one was usually stopped as too high, so its top is no saddle, and one to no well ends under 0.05 eV below its top. band's_warnings are the program's own codes. estimated_change_at_a_relaxed_volume_eV comes from the pressures and the bulk modulus, and isn't included in any value.", "lab_check": "This missed its check. In 16 scored cases in glasses of metals alone, the main method's mean barrier was on average 48% from the measured activation energy of diffusion (Hahn et al., 1987; Dörner and Mehrer, 1991; Sharma et al., 1994; Faupel et al., 2003; Rigoni et al., 2024), and too low in all, where our mark was 20%. So these single hops' barriers and rates shouldn't be taken for those of long-range diffusion. Changes between guests in one glass were off by a mean of 0.18 eV, or 65% of their measured size, and 8 of the 8 over 0.3 eV had the right sign. Ag's mean barrier in CuZr was 32% over a doubtful measurement that we had set aside beforehand. No solution energy was checked.", "known_errors": "Sites differ, so in nitrides and carbides a case's mean solution energy has a standard error of about 0.24 eV (34% of its typical size), and its mean barrier one of 0.23 eV (18%). In other hosts those are 0.16 eV (26%) and 0.18 eV (16%). A missed path leaves a barrier too high, and a missed site leaves a solution energy too high and usually its barrier too low. A settling of the glass that no run exposed counts as binding, and leaves a solution energy too low. The later rounds of the search lowered the first round's top by over 0.1 eV in 161 of 791 voids. In 5% of hops the motion across the top is chiefly the host's, so the barrier of the guest's own step may differ. In 15 cases, a search twice as hard from another seed moved 90 solution energies by a mean of 0.24 eV (31% of their mean size): 22 down and 14 up by over 0.1 eV, and at worst by 2.0. It moved 88 barriers by a mean of 0.29 eV (22% of their mean size): 22 down and 24 up by over 0.1 eV, and at worst by 2.5. It moved those 15 cases' mean barriers by a mean of 0.16 eV (12% of their mean size). Going from the one k-point to the mesh moved 1309 barriers of voids and vacancies by a mean of 0.05 eV (5% of their mean size), and a 3×3×3 mesh then moved 16 voids' barriers by a mean of 0.02 eV (1% of their mean size). VASP's r²SCAN, on the same structures, differed from 23 barriers by a mean of 0.005 eV (0.5% of their mean size). The test of a top's order left 13 voids' barriers unchanged, 12 of them in metallic glasses. Three more, in trial cells of nitrides, gave no comparison, as the repeat found a lower start. No larger cell was tried.", "the_host": {"cells": "3 periodic cells with no surface, chosen from four or five for a low energy and no strong Bragg peak, though so small a cell can be partly ordered or demixed. Learned potentials quenched them from the melt (NEP89, under 1 GPa, at about 2 and 8 K/ps). The learned PET-MAD-S 1.6 annealed each briefly and kept whichever of 450 or more local disturbances, swaps of unlike atoms among them, lowered it, and r²SCAN relaxed it to about zero stress. Such a glass can still settle further, and a deposited film can be more porous, less pure or crystalline.", "atoms_in_a_cell": {"Ni": 50, "Ta": 50}, "in_r²SCAN_without_spin": {"density_g_cm3": 13.91, "one_cell's_rough_bulk_modulus_GPa": 230, "states_at_the_Fermi_level_per_eV_and_atom": 0.83, "mean_Bader_charges_e": {"Ni": -0.81, "Ta": 0.81}}}, "over_the_voids": {"solution_energy_eV": {"count": 6, "mean": {"PBEsol": 1.44, "RPBE": 1.53}, "r²SCAN's_range": [1.19], "r²SCAN's_standard_error": 0.19, "methods'_agreement_beyond_0.05_eV": {"on_each_member's_sign": {"agree": 6, "disagree": 0}, "on_each_pair's_order": {"agree": 12, "disagree": 2, "too_close_to_tell": 1}}}, "barrier_eV": {"count": 6, "mean": {"r²SCAN": 1.59, "PBEsol": 1.62, "RPBE": 1.46}, "r²SCAN's_standard_error": 0.22, "methods'_agreement_beyond_0.05_eV": {"on_each_member's_sign": {"agree": 6, "disagree": 0}, "on_each_pair's_order": {"agree": 13, "disagree": 0, "too_close_to_tell": 2}}}, "top_over_the_element_eV": {"count": 6, "mean": {"r²SCAN": 3.23, "PBEsol": 3.06, "RPBE": 3.0}, "r²SCAN's_range": [2.62, 4.27], "r²SCAN's_standard_error": 0.24, "methods'_agreement_beyond_0.05_eV": {"on_each_member's_sign": {"agree": 6, "disagree": 0}, "on_each_pair's_order": {"agree": 14, "disagree": 0, "too_close_to_tell": 1}}}}, "voids": [{"cell": 1, "took_the_site_of_a_host_atom": "Ni", "solution_energy_eV": {"r²SCAN": 1.56, "PBEsol": 1.37, "RPBE": 1.54}, "barrier_eV": {"r²SCAN": 1.63, "PBEsol": 1.62, "RPBE": 1.53}, "top_over_the_element_eV": {"r²SCAN": 3.19, "PBEsol": 2.98, "RPBE": 3.07}, "end_over_start_eV": {"r²SCAN": 0.76, "PBEsol": 0.71, "RPBE": 0.71}, "log10_of_the_hop's_rate_per_s": {"100 °C": {"r²SCAN": -9.1, "PBEsol": -8.9, "RPBE": -7.8, "spread": 1.3}, "400 °C": {"r²SCAN": 1.0, "PBEsol": 1.1, "RPBE": 1.7, "spread": 0.7}}, "in_r²SCAN": {"start's_distance_from_the_void_Å": 1.7, "at_the_start": {"neighbours": {"Ni": {"count": 5, "shortest_Å": 2.52, "mean_Å": 2.73}, "Ta": {"count": 6, "shortest_Å": 2.67, "mean_Å": 2.79}}, "charge_e": -0.75, "volume_Å³": 17.5, "moment_μB": 0.0}, "host_atoms_displaced_over_1_Å_at_the_start": {"Ni": 2}, "rise_in_the_cell's_pressure_on_insertion_GPa": 2.71, "estimated_change_at_a_relaxed_volume_eV": {"solution_energy": -0.14, "barrier": -0.06}, "at_the_top": {"neighbours": {"Ni": {"count": 3, "shortest_Å": 2.39, "mean_Å": 2.7}, "Ta": {"count": 7, "shortest_Å": 2.59, "mean_Å": 2.83}}, "charge_e": -0.92, "volume_Å³": 18.1, "moment_μB": 0.0, "atoms_near": "Ni -1.73 1.42 0.83; Ta 0.43 0.22 2.54; Ta -0.90 0.66 -2.39; Ta 1.95 -0.43 -1.74; Ni -2.49 -0.64 -0.74; Ta -0.26 -2.41 -1.26; Ta 1.87 -1.66 1.19; Ni 1.50 2.12 -1.60; Ni -0.32 -2.36 2.09; Ta -2.45 -0.74 1.89; Ta 2.17 2.22 0.85"}, "moving_most_across_the_top": "the guest", "at_the_end": {"neighbours": {"Ni": {"count": 4, "shortest_Å": 2.42, "mean_Å": 2.61}, "Ta": {"count": 7, "shortest_Å": 2.65, "mean_Å": 2.87}}, "charge_e": -0.84, "volume_Å³": 17.8, "moment_μB": 0.0}, "jump_Å": 2.29, "neighbours_left_behind": 5, "other_atoms_that_moved_over_1_Å": ["Ni 2.5", "Ta 2.4", "Ta 1.6"], "band": [[0.0, 0.0], [0.1, 0.07], [0.3, 0.18], [0.6, 0.27], [0.8, 0.54], [0.9, 0.82], [1.0, 1.38], [1.2, 1.62], [1.6, 1.42], [2.0, 0.84], [2.3, 0.66]], "other_bands'_tops_eV": ["2.22", "3.74", "3.34 (unfinished)", "3.55 (unfinished)"], "moved_with_spin": false, "rise_in_the_cell's_pressure_from_start_to_top_GPa": 0.53}}, {"cell": 1, "took_the_site_of_a_host_atom": "Ni", "barrier_eV": {"PBEsol": 0.7, "RPBE": 0.67}, "end_over_start_eV": {"PBEsol": 0.16, "RPBE": 0.15}, "log10_of_the_hop's_rate_per_s": {"100 °C": {"r²SCAN": 3.7, "PBEsol": 3.4, "RPBE": 3.8, "spread": 0.4}, "400 °C": {"r²SCAN": 8.0, "PBEsol": 7.9, "RPBE": 8.1, "spread": 0.2}}, "in_r²SCAN": {"start's_distance_from_the_void_Å": 1.4, "at_the_start": {"neighbours": {"Ni": {"count": 5, "shortest_Å": 2.41, "mean_Å": 2.62}, "Ta": {"count": 7, "shortest_Å": 2.54, "mean_Å": 2.96}}, "charge_e": -0.69, "volume_Å³": 16.9, "moment_μB": 0.0}, "host_atoms_displaced_over_1_Å_at_the_start": {"Ni": 1}, "rise_in_the_cell's_pressure_on_insertion_GPa": 2.65, "estimated_change_at_a_relaxed_volume_eV": {"solution_energy": -0.14, "barrier": -0.02}, "at_the_top": {"neighbours": {"Ni": {"count": 5, "shortest_Å": 2.49, "mean_Å": 2.71}, "Ta": {"count": 7, "shortest_Å": 2.53, "mean_Å": 2.93}}, "charge_e": -0.75, "volume_Å³": 17.0, "moment_μB": 0.0}, "moving_most_across_the_top": "Ni, 2.5 Å from the guest", "at_the_end": {"neighbours": {"Ni": {"count": 4, "shortest_Å": 2.53, "mean_Å": 2.71}, "Ta": {"count": 7, "shortest_Å": 2.67, "mean_Å": 2.88}}, "charge_e": -0.74, "volume_Å³": 17.7, "moment_μB": 0.0}, "jump_Å": 2.48, "neighbours_left_behind": 6, "other_atoms_that_moved_over_1_Å": ["Ta 2.1", "Ni 1.9", "Ta 1.6", "Ni 1.2"], "band": [[0.0, 0.0], [0.4, 0.21], [1.0, 0.59], [1.6, 0.14], [1.8, -0.01], [1.9, -0.07], [2.0, 0.34], [2.1, 0.29], [2.0, 0.4], [2.1, 0.26], [2.5, -0.05]], "band's_warnings": ["neb_end_point"], "other_bands'_tops_eV": ["2.34", "0.86 (unfinished)", "1.41 (unfinished)", "2.01 (unfinished)", "2.16 (unfinished)"], "moved_with_spin": false, "rise_in_the_cell's_pressure_from_start_to_top_GPa": 0.16}}, {"cell": 2, "took_the_site_of_a_host_atom": "Ta", "solution_energy_eV": {"r²SCAN": 1.29, "PBEsol": 1.1, "RPBE": 1.25}, "barrier_eV": {"r²SCAN": 1.51, "PBEsol": 1.59, "RPBE": 1.36}, "top_over_the_element_eV": {"r²SCAN": 2.8, "PBEsol": 2.69, "RPBE": 2.61}, "end_over_start_eV": {"r²SCAN": 0.03, "PBEsol": 0.03, "RPBE": 0.07}, "log10_of_the_hop's_rate_per_s": {"100 °C": {"r²SCAN": -7.5, "PBEsol": -8.6, "RPBE": -5.5, "spread": 3.1}, "400 °C": {"r²SCAN": 1.8, "PBEsol": 1.3, "RPBE": 3.0, "spread": 1.7}}, "in_r²SCAN": {"start's_distance_from_the_void_Å": 1.6, "at_the_start": {"neighbours": {"Ni": {"count": 4, "shortest_Å": 2.69, "mean_Å": 2.8}, "Ta": {"count": 8, "shortest_Å": 2.71, "mean_Å": 2.94}}, "charge_e": -0.71, "volume_Å³": 18.2, "moment_μB": 0.0}, "host_atoms_displaced_over_1_Å_at_the_start": {"Ni": 2, "Ta": 2}, "rise_in_the_cell's_pressure_on_insertion_GPa": 2.7, "estimated_change_at_a_relaxed_volume_eV": {"solution_energy": -0.14, "barrier": -0.06}, "at_the_top": {"neighbours": {"Ni": {"count": 5, "shortest_Å": 2.4, "mean_Å": 2.53}, "Ta": {"count": 5, "shortest_Å": 2.61, "mean_Å": 2.83}}, "charge_e": -0.66, "volume_Å³": 16.3, "moment_μB": 0.0}, "moving_most_across_the_top": "the guest", "at_the_end": {"neighbours": {"Ni": {"count": 6, "shortest_Å": 2.42, "mean_Å": 2.62}, "Ta": {"count": 7, "shortest_Å": 2.65, "mean_Å": 3.01}}, "charge_e": -0.6, "volume_Å³": 16.6, "moment_μB": 0.0}, "jump_Å": 2.99, "neighbours_left_behind": 7, "other_atoms_that_moved_over_1_Å": ["Ni 2.8", "Ta 2.1", "Ni 1.1"], "band": [[0.0, 0.0], [0.1, 0.25], [0.3, 0.75], [1.2, 1.65], [1.5, 1.35], [1.9, 1.29], [2.6], [3.2, 1.36], [3.1, 1.44], [3.0, 1.11], [3.0, 0.12]], "other_bands'_tops_eV": ["2.54", "3.37 (unfinished)", "3.42 (unfinished)", "3.45 (unfinished)", "3.62 (unfinished)"], "moved_with_spin": false, "rise_in_the_cell's_pressure_from_start_to_top_GPa": 0.55}}, {"cell": 2, "took_the_site_of_a_host_atom": "Ni", "solution_energy_eV": {"r²SCAN": 1.19, "PBEsol": 1.04, "RPBE": 1.24}, "barrier_eV": {"r²SCAN": 1.43, "PBEsol": 1.43, "RPBE": 1.29}, "top_over_the_element_eV": {"r²SCAN": 2.62, "PBEsol": 2.47, "RPBE": 2.53}, "end_over_start_eV": {"r²SCAN": 0.75, "PBEsol": 0.75, "RPBE": 0.67}, "log10_of_the_hop's_rate_per_s": {"100 °C": {"r²SCAN": -6.4, "PBEsol": -6.4, "RPBE": -4.6, "spread": 1.8}, "400 °C": {"r²SCAN": 2.5, "PBEsol": 2.5, "RPBE": 3.5, "spread": 1.0}}, "in_r²SCAN": {"start's_distance_from_the_void_Å": 1.7, "at_the_start": {"neighbours": {"Ni": {"count": 4, "shortest_Å": 2.45, "mean_Å": 2.6}, "Ta": {"count": 7, "shortest_Å": 2.74, "mean_Å": 2.86}}, "charge_e": -0.79, "volume_Å³": 17.5, "moment_μB": 0.0}, "host_atoms_displaced_over_1_Å_at_the_start": {"Ni": 1, "Ta": 1}, "rise_in_the_cell's_pressure_on_insertion_GPa": 2.55, "estimated_change_at_a_relaxed_volume_eV": {"solution_energy": -0.13, "barrier": -0.06}, "at_the_top": {"neighbours": {"Ni": {"count": 3, "shortest_Å": 2.52, "mean_Å": 2.54}, "Ta": {"count": 8, "shortest_Å": 2.79, "mean_Å": 2.98}}, "charge_e": -0.68, "volume_Å³": 18.1, "moment_μB": 0.0}, "moving_most_across_the_top": "Ni, 2.5 Å from the guest", "at_the_end": {"neighbours": {"Ni": {"count": 5, "shortest_Å": 2.36, "mean_Å": 2.46}, "Ta": {"count": 5, "shortest_Å": 2.67, "mean_Å": 2.84}}, "charge_e": -0.71, "volume_Å³": 16.2, "moment_μB": 0.0}, "jump_Å": 2.18, "neighbours_left_behind": 6, "other_atoms_that_moved_over_1_Å": ["Ni 2.5", "Ni 2.4", "Ni 2.3", "Ni 2.3"], "band": [[0.0, 0.0], [0.1, 0.23], [0.2, 0.87], [0.3, 1.31], [0.5, 0.96], [0.8, 0.74], [1.2, 0.64], [1.7, 0.72], [1.8, 0.81], [2.0, 0.96], [2.2, 0.75]], "band's_warnings": ["neb_end_point"], "other_bands'_tops_eV": ["1.88", "1.90", "2.25", "1.89 (unfinished)", "2.25 (unfinished)", "2.57 (unfinished)", "2.65 (unfinished)"], "moved_with_spin": false, "rise_in_the_cell's_pressure_from_start_to_top_GPa": 0.55}}, {"cell": 3, "took_the_site_of_a_host_atom": "Ni", "barrier_eV": {"PBEsol": 2.08, "RPBE": 1.88}, "end_over_start_eV": {"PBEsol": 0.94, "RPBE": 0.86}, "log10_of_the_hop's_rate_per_s": {"100 °C": {"r²SCAN": -16.1, "PBEsol": -15.2, "RPBE": -12.5, "spread": 3.6}, "400 °C": {"r²SCAN": -2.9, "PBEsol": -2.4, "RPBE": -0.9, "spread": 2.0}}, "in_r²SCAN": {"start's_distance_from_the_void_Å": 1.8, "at_the_start": {"neighbours": {"Ni": {"count": 5, "shortest_Å": 2.54, "mean_Å": 2.64}, "Ta": {"count": 8, "shortest_Å": 2.71, "mean_Å": 2.98}}, "charge_e": -0.65, "volume_Å³": 17.2, "moment_μB": 0.0, "atoms_near": "Ni -1.65 0.18 1.92; Ni -0.02 -1.42 -2.14; Ni 0.97 0.89 -2.23; Ni 2.45 1.00 -0.04; Ta 1.02 -0.25 2.50; Ta -2.29 -1.51 0.15; Ta 0.74 2.71 -0.45; Ni -0.60 -2.24 1.68; Ta 2.41 -1.33 -0.93; Ta -1.69 0.50 -2.36; Ta -2.34 2.07 0.02; Ta -0.38 2.42 2.13; Ta 0.14 -3.24 -0.54"}, "host_atoms_displaced_over_1_Å_at_the_start": {"Ni": 5, "Ta": 2}, "rise_in_the_cell's_pressure_on_insertion_GPa": 3.2, "estimated_change_at_a_relaxed_volume_eV": {"solution_energy": -0.2, "barrier": -0.07}, "at_the_top": {"neighbours": {"Ni": {"count": 4, "shortest_Å": 2.53, "mean_Å": 2.69}, "Ta": {"count": 6, "shortest_Å": 2.52, "mean_Å": 2.83}}, "charge_e": -0.64, "volume_Å³": 17.2, "moment_μB": 0.0}, "moving_most_across_the_top": "the guest", "at_the_end": {"neighbours": {"Ni": {"count": 5, "shortest_Å": 2.35, "mean_Å": 2.61}, "Ta": {"count": 7, "shortest_Å": 2.59, "mean_Å": 2.91}}, "charge_e": -0.73, "volume_Å³": 16.4, "moment_μB": 0.0}, "jump_Å": 2.83, "neighbours_left_behind": 8, "other_atoms_that_moved_over_1_Å": ["Ta 2.5", "Ni 1.5", "Ni 1.2"], "band": [[0.0, 0.0], [0.1, 0.19], [0.2, 0.74], [0.5, 1.62], [0.9, 2.01], [1.4, 2.17], [2.0, 1.96], [2.5, 1.52], [2.7, 1.35], [2.7, 1.23], [2.8, 1.16]], "other_bands'_tops_eV": ["2.20", "2.59", "3.04", "2.89 (unfinished)", "2.96 (unfinished)", "3.01 (unfinished)"], "proposed_paths_that_gave_no_band": 1, "moved_with_spin": false, "rise_in_the_cell's_pressure_from_start_to_top_GPa": 0.53}}, {"cell": 3, "took_the_site_of_a_host_atom": "Ta", "solution_energy_eV": {"r²SCAN": 2.12, "PBEsol": 1.83, "RPBE": 1.83}, "barrier_eV": {"PBEsol": 2.27, "RPBE": 2.04}, "top_over_the_element_eV": {"r²SCAN": 4.27, "PBEsol": 4.1, "RPBE": 3.87}, "end_over_start_eV": {"r²SCAN": 0.84, "PBEsol": 0.77, "RPBE": 0.76}, "log10_of_the_hop's_rate_per_s": {"100 °C": {"r²SCAN": -16.1, "PBEsol": -17.8, "RPBE": -14.7, "spread": 3.1}, "400 °C": {"r²SCAN": -2.9, "PBEsol": -3.9, "RPBE": -2.2, "spread": 1.7}}, "in_r²SCAN": {"start's_distance_from_the_void_Å": 2.1, "at_the_start": {"neighbours": {"Ni": {"count": 6, "shortest_Å": 2.48, "mean_Å": 2.7}, "Ta": {"count": 8, "shortest_Å": 2.77, "mean_Å": 3.06}}, "charge_e": -0.54, "volume_Å³": 16.9, "moment_μB": 0.0}, "host_atoms_displaced_over_1_Å_at_the_start": {"Ni": 4, "Ta": 3}, "rise_in_the_cell's_pressure_on_insertion_GPa": 2.94, "estimated_change_at_a_relaxed_volume_eV": {"solution_energy": -0.17, "barrier": -0.17}, "at_the_top": {"neighbours": {"Ni": {"count": 3, "shortest_Å": 2.39, "mean_Å": 2.45}, "Ta": {"count": 5, "shortest_Å": 2.81, "mean_Å": 2.9}}, "charge_e": -0.58, "volume_Å³": 18.6, "moment_μB": 0.0}, "moving_most_across_the_top": "the guest", "at_the_end": {"neighbours": {"Ni": {"count": 4, "shortest_Å": 2.46, "mean_Å": 2.65}, "Ta": {"count": 8, "shortest_Å": 2.65, "mean_Å": 2.9}}, "charge_e": -0.77, "volume_Å³": 17.1, "moment_μB": 0.0}, "jump_Å": 2.67, "neighbours_left_behind": 7, "other_atoms_that_moved_over_1_Å": ["Ni 2.9", "Ni 2.3", "Ni 1.5", "Ta 1.4", "Ta 1.3", "Ta 1.1"], "band": [[0.0, 0.0], [0.2, 0.79], [0.2, 1.3], [1.2, 2.3], [2.3, 1.6], [2.5, 1.42], [2.5, 1.36], [2.6, 1.7], [2.7, 1.51], [2.7, 1.35], [2.7, 1.02]], "other_bands'_tops_eV": ["2.52", "2.66", "2.14 (to no well)", "4.58 (unfinished)"], "moved_with_spin": false, "rise_in_the_cell's_pressure_from_start_to_top_GPa": 1.22}}], "run_times": ["a search for paths on the learned potential PET-MAD-S 1.6 (101 atoms): 6,719 s on 16 vCPUs (AMD EPYC).", "r²SCAN relaxations and elastic bands in our DFT code, for a guest in a void, 16 runs (101 atoms): 42 to 133 s each on one H100.", "searches for saddles and their ends with a learned potential, and not DFT, 6 runs (101 atoms): 83 to 167 s each on one shared H100.", "searches for lower electronic states, and single points in r²SCAN, PBEsol and RPBE, in our DFT code, 7 runs (100 to 101 atoms): 60 to 219 s each on one H100.", "a search for paths on the learned potential PET-MAD-S 1.6 (101 atoms): 3,257 s on 4 vCPUs (AMD EPYC).", "r²SCAN relaxation of an element's crystal in our DFT code (1 atoms): 8 s on 8 vCPUs (AMD EPYC).", "PBEsol relaxation of an element's crystal in our DFT code (1 atoms): 6 s on 8 vCPUs (AMD EPYC).", "RPBE relaxation of an element's crystal in our DFT code (1 atoms): 7 s on 8 vCPUs (AMD EPYC).", "searches for lower electronic states, and single points in r²SCAN, PBEsol and RPBE, in our DFT code, 2 runs (100 atoms): 58 to 72 s each on one H200."]}